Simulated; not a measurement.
{"formula": "YNi2", "space_group": "P6/mmm", "property": "electric field gradients and quadrupole couplings", "method": {"name": "r²SCAN", "program": "our DFT code", "known_error": "In our tests on 74 crystals, none a known magnet or with a U, 83 quadrupole couplings lay typically 10% from the measured ones, but small ones can be far off, and in four salts with nearly degenerate d orbitals Fe's Mössbauer splittings were mostly 1.6 to 3 times too large."}, "notes": ["The gradients are for atoms at rest. Vzz is the tensor's principal value of largest size. A coupling is the size of eQVzz/h, for the isotope's tabulated quadrupole moment Q (Stone, IAEA, INDC(NDS)-0833, 2021).", "The gradient at Ni is less sure than the known error says. In our repeats of gradients over 0.3 × 10²¹ V/m² that passed our other checks, our DFT code's and VASP's sizes differed by over a quarter at 17 of 48 sites of Ni and 12 of 44 of Ir, against 4% of all others.", "The gradients are those of the magnetic state, whose order, uneven filling of the orbitals or slight distortion can give a site a gradient or an asymmetry that the structure's symmetry forbids. Where it makes a site's atoms differ, the largest is given. An NQR line leaves out the hyperfine field of that order, which would split it."], "caution": "Some of these results are doubtful; see the notes after them.", "structure": {"cell": {"a": 3.94, "c": 3.81}, "sites": [["Y", "1a", 0, 0, 0], ["Ni", "2d", "1/3", "2/3", 0.5]], "relaxed_in": "r²SCAN", "starting_structure": "a calculated one from the Alexandria database"}, "values": {"sites": {"Y": {"Vzz_1e21_V_per_m2": -4.82, "asymmetry": 0.0}, "Ni": {"Vzz_1e21_V_per_m2": -2.62, "asymmetry": 0.0, "Vzz_axis": "along c", "isotope": "61Ni", "quadrupole_coupling_size_MHz": 10.3, "highest_NQR_line_MHz": 5.14}}}, "ground_state": {"method": "r²SCAN", "program": "our DFT code", "energy_above_hull_meV_per_atom": 28, "magnetic_order": "antiferromagnetic"}, "notes_on_the_results": {"notes": ["By Löwdin's projections, Ni's d orbitals hold 8.89 electrons, and dxy + dx²−y² − (dxz + dyz)/2 − dz² is −0.20, with z along the axis of Vzz. These counts move charge from anions to cations, so they compare only between sites with like neighbours, and to about 0.03 electron. A positive imbalance makes Vzz more positive, but uneven p orbitals, which aren't counted, often outweigh it.", "At Y, a coarser mesh of k-points may change the gradient by up to a quarter, or by 0.04 × 10²¹ V/m² where it is small.", "The remaining notes are on the crystal's structure and ground state.", "Another structure of this formula, one from the Materials Project in space group Fd-3m, lies 23 meV per atom below the crystal.", "DFT often gives a metal weak moments that the real one lacks, so this one's may not be real."]}, "run_times": {"this_property": ["Our DFT code, r²SCAN single point with electric field gradients, 2 runs (6 atoms, spin-polarised): 14 s (2,304 k-points) and 24 s (4,851 k-points) on 16 vCPUs.", "Our DFT code, r²SCAN single point (6 atoms, 2,601 k-points, spin-polarised): 14 s on 16 vCPUs (AMD EPYC).", "Together these used 14 vCPU-minutes."]}}